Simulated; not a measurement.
{"formula": "Cu3VS4", "space_group": "P-43m", "property": "the optical frequencies, with the atoms that move in each", "method": {"name": "lattice dynamics at Γ, starting from the crystal as relaxed in PBEsol", "program": "our DFT code", "run_in": "PBEsol", "as_run": ["Our DFT code calculated the vibrations at Γ by perturbation theory in PBEsol, for the relaxed crystal."], "in_general": "The harmonic frequencies at the zone centre of the primitive cell are calculated in the ground state's own method and magnetic order, for a metal or an insulator. They leave out the longitudinal shift, anharmonicity and the rest of the zone, so they can't show that a crystal is stable. Against 15 or more crystals' measurements, r²SCAN's and HSE06's highest frequency was typically 2 or 3% off, more if soft. Our DFT code gives the force constants, or VASP the forces on displaced atoms, from which our own scripts take them. The scripts impose the crystal's symmetry and the acoustic sum rule, and find the modes."}, "notes": ["Our DFT code calculated the vibrations at Γ by perturbation theory in PBEsol, for the relaxed crystal."], "structure": {"cell": {"a": 5.317}, "sites": [["Cu", "3c", 0, 0.5, 0.5], ["V", "1b", 0.5, 0.5, 0.5], ["S", "4e", 0.261, 0.261, 0.261]], "relaxed_in": "PBEsol", "starting_structure": "a measured one from the Crystallography Open Database"}, "values": {"lowest_optical_vibration_at_Γ_in_cm⁻¹": 95, "highest_vibration_at_Γ_without_the_longitudinal_shift_in_cm⁻¹": 451}, "notes_on_the_results": {"notes": ["Optical vibrations at Γ in cm⁻¹, each with the element that has the largest share of its kinetic energy: 95 (×3, 83% Cu), 166 (×3, 91% Cu), 220 (×3, 39% S), 280 (×3, 83% S), 299 (×3, 79% S), 315 (×2, 100% S), 391 (100% S), 451 (×3, 51% V). In a polar crystal these are the transverse frequencies.", "Each element's frequency in cm⁻¹, if one of its atoms moved in every primitive cell, all in step, with the other atoms held, as a root mean square over sites and directions: Cu 170, V 345 and S 303. The root mean square of all the frequencies at Γ, with the three acoustic ones as zero, is 268 cm⁻¹."]}, "run_times": {"this_calculation": ["Our DFT code, PBEsol DFPT Γ-point phonons with their ground state (8 atoms, 128 k-points): 67 s on 4 vCPUs (Intel Xeon)."]}}